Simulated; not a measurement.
{"formula": "BaAgP", "space_group": "P6_3/mmc", "property": "Seebeck coefficient against doping and temperature", "of": {"carriers": "electrons"}, "method": {"name": "Boltzmann equation at a constant relaxation time, on r²SCAN's bands with spin–orbit coupling and without rVV10", "program": "The DFT code and BoltzTraP2 26.3.1", "known_error": "In our tests on 18 doped crystals with gaps under 1 eV in r²SCAN, it missed 76 measured coefficients by 24 μV/K in the median, and nine in ten by under 100. Our checks add no k-points between the lines that a note describes, so a value can occasionally be off by several times what they show, above all where many bands cross near an edge, as in a supercell."}, "notes": ["The undoped values hang on the gap, and the coefficient above all on the assumption that electrons and holes have the same relaxation time. At 300 K they hold only for a perfect crystal, since a real one's defects can outnumber so few carriers.", "Each mass is that of one parabolic band with as many electrons and the same conductivity or Seebeck coefficient. Those are of the electrons alone, and count the undoped crystal's own among them.", "The values without an axis are for grains of all orientations side by side.", "While one sign of carrier conducts, the coefficient depends on how the relaxation time changes with energy, and not on its length. The second set of values has scattering in proportion to the density of states, which in doped crystals missed measurements by more, nearly always falling short, and sometimes had the wrong sign.", "Doping only moves the Fermi level in the static crystal's bands, which is crude at 10²¹ per cm³. Phonon drag and polarons are left out, and whether the crystal can be so doped or so heated isn't calculated."], "caution": "Some of these results are doubtful; see the notes after them.", "structure": {"cell": {"a": 4.482, "c": 8.865}, "sites": [["Ba", "2a", 0, 0, 0], ["Ag", "2c", "1/3", "2/3", 0.25], ["P", "2d", "1/3", "2/3", 0.75]], "relaxed_in": "r²SCAN+rVV10", "starting_structure": "a measured one from the Crystallography Open Database"}, "values": {"net_doping_per_cm3": [1e+18, 1e+19, 1e+20, 1e+21], "seebeck_coefficient_microvolt_per_K": {"300 K": [-507, -312, -140, -61], "600 K": [-79, -410, -247, -114], "900 K": [89, -112, -306, -156]}, "seebeck_coefficient_with_scattering_by_density_of_states_microvolt_per_K": {"300 K": [-450, -255, -83, -14], "600 K": [278, -254, -155, -35], "900 K": [250, 205, -160, -66]}, "seebeck_coefficient_by_axis_microvolt_per_K": {"a": {"300 K": [-508, -313, -142, -66], "600 K": [-52, -413, -253, -121], "900 K": [103, -98, -314, -163]}, "c": {"300 K": [-501, -305, -132, -34], "600 K": [-268, -393, -215, -60], "900 K": [-44, -216, -262, -98]}}, "conductivity_over_relaxation_time_1e18_per_ohm_m_s": {"300 K": [0.054, 0.54, 5.1, 40], "600 K": [0.13, 0.48, 4.5, 37], "900 K": [0.99, 0.94, 4.0, 34]}, "conductivity_over_relaxation_time_by_axis_1e18_per_ohm_m_s": {"a": {"300 K": [0.066, 0.65, 6.2, 52], "600 K": [0.17, 0.6, 5.7, 50], "900 K": [1.3, 1.3, 5.2, 46]}, "c": {"300 K": [0.031, 0.31, 2.8, 16], "600 K": [0.051, 0.24, 2.2, 13], "900 K": [0.28, 0.32, 1.6, 10]}}, "undoped_seebeck_coefficient_microvolt_per_K": {"300 K": 265, "600 K": 155, "900 K": 110}, "undoped_seebeck_coefficient_with_scattering_by_density_of_states_microvolt_per_K": {"300 K": 610, "600 K": 343, "900 K": 251}, "undoped_seebeck_coefficient_by_axis_microvolt_per_K": {"a": {"300 K": 312, "600 K": 178, "900 K": 123}, "c": {"300 K": -95, "600 K": -50, "900 K": -21}}, "undoped_conductivity_over_relaxation_time_1e18_per_ohm_m_s": {"300 K": 0.00098, "600 K": 0.14, "900 K": 1.0}, "undoped_conductivity_over_relaxation_time_by_axis_1e18_per_ohm_m_s": {"a": {"300 K": 0.0013, "600 K": 0.19, "900 K": 1.4}, "c": {"300 K": 0.00034, "600 K": 0.045, "900 K": 0.28}}, "undoped_carriers_of_each_sign_per_cm3": {"300 K": 5700000000000000.0, "600 K": 9.2e+17, "900 K": 7.2e+18}, "fermi_level_above_the_conduction_band_bottom_eV": {"300 K": [-0.09, -0.02, 0.06, 0.23], "600 K": [-0.22, -0.12, 0.01, 0.2], "900 K": [-0.26, -0.22, -0.06, 0.17]}, "conductivity_mass_in_electron_masses": {"300 K": [0.52, 0.52, 0.56, 0.7], "600 K": [0.6, 0.6, 0.62, 0.75], "900 K": [0.7, 0.7, 0.71, 0.83]}, "seebeck_mass_in_electron_masses": {"300 K": [1.1, 1.1, 1.2, 2.1], "600 K": [1.4, 1.4, 1.5, 2.1], "900 K": [1.8, 1.8, 1.8, 2.2]}, "highest_power_factor_over_relaxation_time_1e10_W_per_m_K2_s": {"300 K": 15, "600 K": 48, "900 K": 83}, "doping_at_that_power_factor_per_cm3": {"300 K": 8e+20, "600 K": 1e+21, "900 K": 1e+21}, "seebeck_coefficient_at_that_power_factor_microvolt_per_K": {"300 K": -68, "600 K": -114, "900 K": -156}, "with_a_coefficient_of_at_least_100_microvolt_per_K": {"highest_power_factor_over_relaxation_time_1e10_W_per_m_K2_s": {"300 K": 11}, "doping_at_that_power_factor_per_cm3": {"300 K": 2e+20}, "seebeck_coefficient_at_that_power_factor_microvolt_per_K": {"300 K": -101}}, "gap_of_these_bands_eV": 0.39}, "ground_state": {"method": "r²SCAN+rVV10", "program": "dft", "energy_above_hull_meV_per_atom": 0, "magnetic_order": "none"}, "notes_on_the_results": {"notes": ["The undoped crystal's own electrons and holes change the coefficient by 10 μV/K or more up to 10¹⁹ per cm³ at 600 K and up to 10²⁰ at 900 K, and the second set's often at heavier doping and lower temperature too. Those values, of which some even have their sign reversed, hang on the gap, and on giving electrons and holes the same relaxation time. r²SCAN usually makes a gap too narrow. HSE06 gives these bands a gap of 0.74 eV.", "The bands have a gap of 0.39 eV, against a gap of 0.41 eV without spin–orbit coupling.", "Within 0.3 eV of their bottom, the conduction bands have minima at M (3 valleys) and at M (3 valleys, 0.14 eV higher). Valleys with a barrier of under 15 meV between them count as one. Where two bands cross, the interpolation can make the crossing look like a valley.", "The sums count the calculated bands' states within 1.2 eV of the band edges, with BoltzTraP2's limit on the Fermi function's argument (fd._FD_XMAX) set to 60. For the second set, our script finds the mean squared velocity at each energy in bins of 0.005 meV, on up to eight randomly shifted k-meshes.", "BoltzTraP2 interpolated the bands from 298 k-points that symmetry leaves distinct, and misses further points near the edges by about 2 meV. The crystal's lattice planes lie up to 8.9 Å apart, so each k-point near a band edge was put on a line of 20 across the zone, at right angles to those planes. As a check, the sums were repeated with lines of half as many, and with a Fourier series that is smoother from one line to the next, each time with other random shifts. That changes the given tables of Seebeck coefficients and conductivities by 3% or less, with a coefficient's size taken as at least 86 μV/K and at most 500.", "The highest power factor is sought among the dopings of 10¹⁷ to 10²¹ per cm³ that give the coefficient the carriers' own sign, and leave the Fermi level within 0.5 eV of the gap. At 600 and 900 K it is still rising at one of those limits. At 300 K its coefficient is under 100 μV/K in size, so the carriers' own conduction of heat would leave a poor thermoelectric.", "The remaining notes are on the crystal's structure and ground state.", "In r²SCAN+rVV10, a gap as narrow as this crystal's is often half the real one, or less."]}, "run_times": {"this_property": ["r²SCAN single point, 2 runs (6 atoms): 4 s (75 k-points) and 5 s (405 k-points) on 4 vCPUs (Intel Xeon 6975P-C).", "r²SCAN single point with band energies, 2 runs (6 atoms, 196 k-points): 7 s (bands at 8 k-points) and 10 s (bands at 77 k-points) on 4 vCPUs (Intel Xeon).", "r²SCAN+SOC single point with band energies, 3 runs (6 atoms, 196 k-points): from 9 s (bands at 22 k-points) to 14 s (bands at 84 k-points) on 16 vCPUs (AMD EPYC), summing to 35 s.", "r²SCAN+SOC single point with band energies, 2 runs (6 atoms, 196 k-points): 12 s (bands at 9 k-points) and 92 s (bands at 193 k-points) on 4 vCPUs.", "BoltzTraP2, band interpolation and Boltzmann transport, 3 runs (6 atoms, 7 bands): from 20 s to 36 s (both of those: 298 irreducible k-points) on 4 vCPUs (AMD EPYC), summing to 87 s.", "BoltzTraP2, band interpolation and search for valleys (6 atoms, 7 bands, 111 irreducible k-points): 10 s on 4 vCPUs (Intel Xeon).", "Together these used 24 vCPU-minutes."]}}